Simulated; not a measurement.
{"formula": "C6H4BrNO", "space_group": "P2_1/c", "property": "refractive index and optical absorption", "method": {"name": "r²SCAN+rVV10 by independent particles, moved to HSE06's gap, without excitons, local fields, phonons or spin–orbit coupling", "program": "dft", "known_error": "In our tests on three crystals of molecules or rare-gas atoms the refractive index was 6 to 9% too high, partly because their relaxed cells are denser than the measured ones."}, "notes": ["Local fields, which are strong in a molecule or a molecular ion, would lower the index most along its bonds, and can halve the birefringence, though they hardly changed a carbonate's.", "The onsets rest on HSE06's gap, which is too narrow in such crystals, and leave out excitons, which lower a real edge and so take back much of that error, or reverse it. In our two tests, that gap lay 0.3 and 0.4 eV above the measured edge of absorption.", "Coordinates of k are in the reciprocal axes of the conventional cell.", "The remaining notes are on the crystal's structure and ground state.", "In a crystal of molecules, the gap in r²SCAN+rVV10 was typically 35 to 45% narrower than by G₀W₀ in our tests."], "values": {"refractive_index_at_long_wavelengths": 1.82, "electronic_permittivity": 3.3, "refractive_index_at_589_nm": 1.87, "refractive_index_at_589_nm_by_polarisation": {"at 3° from c": 1.57, "along b": 1.89, "nearly perpendicular to the bc plane": 2.11}, "birefringence_at_long_wavelengths": 0.485, "birefringence_at_589_nm": 0.539, "abbe_number": 21, "onset_of_direct_absorption_at_1_per_μm_eV": 4.08, "onset_above_band_gap_eV": 0.0, "onset_of_direct_absorption_at_10_per_μm_eV": 4.55, "direct_absorption_at_589_nm_per_μm": 0, "efficiency_of_an_ideal_solar_cell_0.5_μm_thick_by_direct_absorption_percent": 0.0}, "structure": {"cell": {"a": 15.007, "b": 6.179, "c": 6.556, "beta": 97.51}, "sites": [["C", "4e", 0.078, 0.1444, 0.1495], ["C", "4e", 0.1615, 0.2278, 0.65], ["C", "4e", 0.1611, 0.0031, 0.6404], ["C", "4e", 0.2431, 0.6033, 0.1462], ["C", "4e", 0.3132, 0.2417, 0.6679], ["C", "4e", 0.3217, 0.0174, 0.6606], ["H", "4e", 0.0884, 0.5321, 0.6647], ["H", "4e", 0.0978, 0.5825, 0.1302], ["H", "4e", 0.246, 0.7212, 0.641], ["H", "4e", 0.3868, 0.5591, 0.1653], ["O", "4e", 0.0037, 0.2247, 0.1347], ["N", "4e", 0.2373, 0.1535, 0.1635], ["Br", "4e", 0.4191, 0.0821, 0.1878]], "relaxed_in": "r²SCAN+rVV10", "starting_structure": "a measured one from the Crystallography Open Database"}, "ground_state": {"method": "r²SCAN+rVV10", "program": "dft", "energy_above_hull_meV_per_atom": 367, "magnetic_order": "none"}, "notes_on_the_results": {"notes": ["Every transition is moved up by 1.15 eV, which makes the least direct gap 4.08 eV, as in HSE06. That is also its band gap.", "The transition across r²SCAN+rVV10's least direct gap, at the zone-boundary point k = (0, 0.5, 0.5), is weak: its Kane energy 2|p|²/m is 0.06 eV, as a mean over polarisations. Several states lie at each end, and the Kane energy is summed over those at one end. The first transition at that point whose mean Kane energy is 1 eV or more lies 0.60 eV higher.", "Some polarisation reaches 1 per μm at 4.08 eV, and at 4.29 eV all of them do, a spread of 0.22 eV. The first polarisation lies nearly perpendicular to the bc plane and the last along c, 84° apart. In between, the strongest absorption falls back to 1.6 per μm, at 4.29 eV.", "Up to 11 eV, the mean ε₂, smoothed by 0.1 eV, has peaks of 4.0 at 4.7 eV, 5.3 at 5.8 eV, 3.4 at 7.2 eV and 0.93 at 8.5 eV.", "The remaining notes are on the crystal's structure and ground state.", "Its volume ends 7% smaller than in the measured structure from which it began. The calculation leaves out thermal and zero-point expansion."]}, "run_times": {"this_property": ["HSE06 single point with band energies (52 atoms, 18 k-points, bands at 8 k-points): 46 s on 32 vCPUs (Intel Xeon).", "r²SCAN+rVV10 single point with independent-particle optics (52 atoms, 32 k-points, 16-point k-mesh for the optics, 230 bands, k·p interpolation between the k-points): 34 s on 16 vCPUs (Intel Xeon).", "r²SCAN+rVV10 single point with independent-particle optics (52 atoms, 32 k-points, 1 k-point for the optics, 76 empty bands): 33 s on 16 vCPUs (Intel Xeon).", "Together these used 42 vCPU-minutes."]}}